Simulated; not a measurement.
{"formula": "Cr2(PO4)(P2O7)", "space_group": "C2/c", "property": "vacancy", "of": {"defect": "P vacancy", "site": ["P", "4e", 0, 0.0426, 0.25], "charge": 0}, "method": {"name": "r²SCAN+U (U = 1 eV on Cr) supercell, relaxed in a fixed cell", "program": "dft", "known_error": ""}, "notes": ["It is in a ferromagnetic supercell of 96 atoms that repeats every 9.3 Å.", "No start put an electron or a hole on a chosen atom, so a lower state in which one is trapped may have been missed.", "In the compound the chemical potential of P is at most its element's, and wherever it is lower, the vacancy costs less by as much.", "This functional tends to spread electrons and holes that may really be localised, with a distortion and a deep level, and no starting structure was made to localise a single one.", "Only the neutral defect was calculated, though in a crystal with a gap a charged one may cost less.", "An element's sites are numbered in the order in which the structure lists them.", "The remaining notes are on the crystal's structure and ground state.", "In our tests on oxides, the gap in r²SCAN with a U missed measured ones by 0.5 eV on average, and was about as often too wide as too narrow.", "r²SCAN+U can choose the wrong magnetic order, or give one to a crystal that really has none."], "caution": "The crystal's structure or ground state is in some doubt; see the notes after the results.", "structure": {"cell": {"a": 11.436, "b": 8.37, "c": 8.713, "beta": 113.72}, "sites": [["Cr", "8f", 0.1259, 0.2392, 0.0391], ["P", "4e", 0, 0.0426, 0.25], ["P", "8f", 0.1097, 0.4364, 0.7099], ["O", "4e", 0, 0.4796, 0.25], ["O", "8f", 0.0446, 0.3232, 0.5652], ["O", "8f", 0.0769, 0.056, 0.9047], ["O", "8f", 0.0949, 0.1474, 0.2122], ["O", "8f", 0.1856, 0.4329, 0.1754], ["O", "8f", 0.1901, 0.3417, 0.8718]], "relaxed_in": "r²SCAN+U (U = 1 eV on Cr)", "starting_structure": "a calculated one from the Materials Project"}, "values": {"formation_energy_with_its_atom_put_in_its_element_eV": 10.0, "the_same_with_no_atom_moved_eV": 13.72, "element_as": "black P (space group Cmce; measured enthalpies usually start from red P or else from white P, which lies higher)", "change_of_net_moment_muB": -3.0}, "ground_state": {"method": "r²SCAN+U", "program": "dft", "energy_above_hull_meV_per_atom": 12, "magnetic_order": "ferromagnetic", "kind_of_order_is_decided_in_this_method": false}, "notes_on_the_results": {"notes": ["Of the sites that DFT relaxed, the cheapest is P1.", "Relaxing moves the nearest atoms: 4 O by 0.01 to 0.57 Å outwards. That counts only the distance from the site, and the whole move is up to 2.20 Å. The distances that shorten by 0.4 Å or more, to under 3.6 Å, are 1 O–O from 2.46 to 1.21 Å, 1 Cr–O from 4.24 to 3.01 Å, 1 O–P from 4.21 to 3.20 Å, 1 O–P from 5.52 to 3.55 Å, 1 O–O from 3.55 to 2.79 Å, 1 O–O from 4.93 to 2.89 Å and 3 more, which may include new bonds.", "The crystal's gap in r²SCAN+U is 0.08 eV, and the vacancy leaves 1.1 electrons in the conduction band or near it, and 0.4 holes in the valence band or near it. In so small a cell, the vacancy's energy can lie 0.5 eV from a lone one's.", "A learned potential (PET-OMat) gave DFT its first guess. It also pushed the atoms around this vacancy to look for other minima, and the lowest that it reached in that way led DFT to a higher form. Eight further starting structures for DFT, on one of the sites, had a new bond or two between the vacancy's anions, or one anion moved into the empty site. One of the first kind gave the lowest form. Such a starting structure might lower another site too. Also relaxed: P1 from a starting structure with bonded anions, 0.05 eV higher (its largest move is O's 1.05 Å, its shortest new contact is O–O at 1.21 Å and its highest filled level lies about 0.1 eV above the valence band); P1 from its first guess, 0.08 eV higher (its largest move is O's 0.20 Å and its highest filled level lies about 0.1 eV above the valence band); P1 from a pushed guess, 0.14 eV higher (its largest move is O's 1.75 Å, its shortest new contact is O–O at 1.20 Å and its highest filled level lies about 0.1 eV above the valence band); P1 from a starting structure with bonded anions, 0.20 eV higher; P1 from a starting structure with bonded anions, 0.25 eV higher; P1 from a starting structure with bonded anions, 0.40 eV higher; P1 from a starting structure with an anion in the empty site, 0.56 eV higher; P1 from a starting structure with bonded anions, 0.71 eV higher; P1 from a starting structure with an anion in the empty site, 0.86 eV higher. A further site was relaxed only with that potential, which can't rule out P2.", "The remaining notes are on the crystal's structure and ground state.", "The magnetic order is undecided, since the lowest states are too close to rank with confidence."]}, "run_times": {"this_property": ["The learned potential PET-OMat, relaxations of a supercell with a vacancy (95 atoms, 2 defect positions): 4.5 min on 16 vCPUs (AMD EPYC).", "r²SCAN+U relaxation in a fixed cell, 11 runs (18 k-points, spin-polarised): from 3.5 min (95 atoms, 6 steps) to 13 min (95 atoms, 24 steps) on 16 vCPUs, summing to 74 min.", "r²SCAN+U single point, 4 runs (spin-polarised): from 53 s (32 atoms, 54 k-points) to 4.0 min (95 atoms, 18 k-points) on 16 vCPUs, summing to 9.0 min.", "r²SCAN+U single point, 4 runs (95 atoms, 144 k-points, spin-polarised): 5.6 to 9.6 min each on 32 vCPUs, summing to 30 min.", "Together these used 39 vCPU-hours.", "Its runs, timed or not, include those on the perfect crystal, but not any shared ones behind its element's energy."]}}